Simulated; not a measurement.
{"subject": "Diffusion of one B adatom on bare TaC(100)", "series": ["Adatoms on bare TaC(100), in which the adatom changes", "B adatoms on bare faces of compounds and semiconductors, in which the substrate changes"], "substrate": "The cell has Ta₃₆C₃₆ and one adatom, in 9.45 × 9.45 Å at 90°, and is 22.2 Å high. The slab was cut from the bulk crystal, with 4 atomic layers. The lowest 2 are held at the bulk's places. Its lattice constants are r²SCAN+rVV10's. The clean slab was relaxed in each semilocal method, also from one random shake, which found nothing lower by over 0.02 eV.", "method": {"r²SCAN+rVV10": "Plane-wave PAW in the DFT code, with a cutoff of 450 eV (the middle of a smooth one), 4 × 4 k-points shifted off Γ, Gaussian smearing of 0.15 eV extrapolated to zero, and a dipole correction. Sites and saddles were run without spin, unless a test of each found a lower magnetic state. Each site and saddle is converged to 0.03 eV/Å on DFT's own forces, and each saddle's DFT curvature along its path is negative or nearly zero, unless a doubt says otherwise. Forces had an SCF tolerance of 1e-6 eV an atom, which is looser than the default. Each energy had the default, and the program's search for lower electronic states.", "rev-vdW-DF2": "Converged in the same way in the same cell, with a cutoff of 420 eV. r²SCAN+rVV10's points didn't give its barriers, so it had a search of its own, from those paths.", "RPBE": "Converged in the same way in the same cell, with a cutoff of 420 eV. r²SCAN+rVV10's points didn't give its barriers, so it had a search of its own, from those paths.", "search": "The learned potential PET-MAD-S v1.6.0, corrected to this case's 23 r²SCAN+rVV10 points, proposed the structures. From 6 unlike places it found 3 sites and traced 4 paths between sites. Exchange with the surface's atoms isn't covered. Every energy here is DFT's, but which sites a saddle joins, and the stability of each point in other directions, rest on that corrected potential.", "left_out": "The energies have no zero-point or thermal part, and no spin–orbit coupling. The cell is neutral, and the surface has no defects but those named."}, "known_errors": ["Against 87 measured barriers on flat faces, mostly of metals, r²SCAN+rVV10's median error is 26% (0.08 eV), more often too high than too low, which misses our mark of 20%. Between cases that share an adatom or a substrate and differ by over 0.1 eV, it has the right order in 169 of 186 pairs, with a mean error of 47% of the mean difference. The measurements have errors too, and those of different laboratories sometimes differ severalfold. Only 9 of them aren't on metals (Ge(001), Si(001), TiO2(110), graphene), and there the median error is 31% (0.09 eV), or 26% in PBEsol.", "Against 26 measured adsorption energies of metal atoms, nearly all on metals, r²SCAN+rVV10's median error is 26% (0.53 eV; always guessing the measured median gives 15%), and it binds too strongly in 21. That misses our mark of 10%.", "A harder search from other starts, begun on another potential, was made for 19 random cases of this sort (4 slower ones, on the less symmetric faces above all, had not ended, and may do worse). It changed 1 of 18 barriers by over 0.03 eV (+0.12 eV), and 3 more had a value in only one of the searches. Rearranged structures are only met by chance, and it met one over 0.1 eV below the usual search's lowest in 4 of those cases. In one its lowest site was 0.1 eV (3%) lower.", "Thicker or wider slabs of this sort weren't tried with an adatom."], "meanings": "An adsorption energy is from the clean slab and the free atom, and is negative where the atom binds. A barrier for hopping is the highest saddle on the lowest route that was found from the adatom's lowest site to a copy of it, less that site's energy. A structure counts as rearranged, and not as a site, if an atom of the slab has left its place, or if the adatom lies over 2 Å below where it would touch the slab from above (by covalent radii).", "energies_eV": {"barrier for hopping, in the easiest direction": {"r²SCAN+rVV10": 0.35, "rev-vdW-DF2": 0.321, "RPBE": 0.44}, "adsorption energy": {"r²SCAN+rVV10": -4.872, "rev-vdW-DF2": -4.756, "RPBE": -4.512}}, "agreement_between_methods": ["The barrier for hopping spans 0.119 eV among these 3 methods, or 32% of their mean size.", "The adsorption energy spans 0.360 eV among these 3 methods, or 8% of their mean size.", "They agree on the sign of each energy that more than one of them gives."], "rates_per_second": {"about": "At 25, 100, 250 and 400 °C, for crossing one copy of that saddle from the site that its barrier counts from, by transition-state theory with no tunnelling or recrossing. Every method takes r²SCAN+rVV10's prefactors, which treat the adatom alone, on a held slab, as a quantum harmonic oscillator. The prefactors haven't been checked against measurements, and an error of 0.1 eV in a barrier changes a rate 49-fold at 25 °C and 5.6-fold at 400 °C.", "hopping, in the easiest direction": {"prefactor": "2.5e12, 2.5e12, 2.4e12, 2.4e12 (from vibrations of 5.5, 5.5 and 25.5 THz at the site, and 17.6 and 18.4 THz across the saddle)", "r²SCAN+rVV10": "3.0e6, 4.6e7, 1.0e9, 5.8e9", "rev-vdW-DF2": "9.3e6, 1.1e8, 2.0e9, 9.6e9", "RPBE": "9.0e4, 2.8e6, 1.4e8, 1.2e9", "fastest_over_slowest": "1.0e2, 40, 14, 7.8"}}, "routes_in_r²SCAN+rVV10": {"barrier for hopping, in the easiest direction": "Routes of this height span the whole plane. On the corrected potential one of them has 2 moves, of 1.6 and 1.6 Å, and advances by (-3.2, 0.0) Å."}, "sites_and_saddles_in_r²SCAN+rVV10": {"lowest site": {"nearest_neighbours_A": "1 C at 1.47, 4 Ta at 2.62", "height_over_the_clean_slab's_outermost_atom_A": 1.26, "most_displaced_atom_of_the_slab": "C, by 0.21 Å", "adatom's_Bader_charge_e": 0.34, "adatom's_Hirshfeld_moment_muB": 0.0, "change_in_the_work_function_eV": 0.77, "atoms_around_the_adatom_A": "B 0.00 0.00 0.00; C 0.00 0.00 -1.47; Ta 1.58 1.58 -1.35; Ta -1.59 1.58 -1.35; Ta 1.58 -1.59 -1.35; Ta -1.59 -1.59 -1.36; C 0.00 3.16 -1.28; C 3.16 0.00 -1.28; C -3.17 0.00 -1.28; C 0.00 -3.17 -1.28; Ta 0.00 0.00 -3.49; C 1.58 1.58 -3.48; C 1.58 -1.58 -3.48; C -1.58 1.58 -3.48; C -1.58 -1.58 -3.48"}, "saddle of the hop": {"energy_over_the_lowest_site_eV": 0.35, "nearest_neighbours_A": "1 C at 1.60, 1 C at 2.19, 2 Ta at 2.20", "height_over_the_clean_slab's_outermost_atom_A": 1.17, "most_displaced_atom_of_the_slab": "Ta, by 0.17 Å", "adatom's_Bader_charge_e": 0.16, "adatom's_Hirshfeld_moment_muB": 0.0, "change_in_the_work_function_eV": 0.55, "adatom's_rough_share_of_the_motion_along_the_path": 0.66, "atoms_around_the_adatom_A": "B 0.00 0.00 0.00; C 0.00 -1.18 -1.08; C 0.00 1.87 -1.12; Ta -1.74 0.35 -1.30; Ta 1.74 0.35 -1.30; Ta -1.60 -2.84 -1.33; Ta 1.60 -2.84 -1.33; C -3.17 -1.25 -1.17; C 3.17 -1.25 -1.17; Ta 0.00 -1.20 -3.42; C -1.59 0.34 -3.43; C 1.59 0.34 -3.43; C -3.17 1.93 -1.16; C 3.17 1.93 -1.16; Ta 0.00 1.88 -3.43; Ta -1.57 3.48 -1.33; Ta 1.57 3.48 -1.33"}, "other site 1": {"energy_over_the_lowest_site_eV": 0.097, "nearest_neighbours_A": "2 C at 1.58, 2 Ta at 2.16", "height_over_the_clean_slab's_outermost_atom_A": 1.03, "most_displaced_atom_of_the_slab": "C, by 0.37 Å", "adatom's_Bader_charge_e": 0.81, "adatom's_Hirshfeld_moment_muB": 0.0, "change_in_the_work_function_eV": 0.34, "atoms_around_the_adatom_A": "B 0.00 0.00 0.00; C -1.42 0.00 -0.69; C 1.42 0.00 -0.69; Ta 0.00 1.79 -1.21; Ta 0.00 -1.79 -1.21; C 0.00 1.58 -3.29; C 0.00 -1.58 -3.29; Ta 1.56 0.00 -3.35; Ta -1.56 0.00 -3.35; C -1.59 -3.18 -1.04; C 1.59 3.18 -1.04; C -1.59 3.18 -1.04; C 1.59 -3.18 -1.04; Ta 3.16 1.56 -1.19; Ta -3.16 1.56 -1.19; Ta 3.16 -1.56 -1.19; Ta -3.16 -1.56 -1.19"}, "other site 2": {"energy_over_the_lowest_site_eV": 0.24, "nearest_neighbours_A": "1 C at 1.40, 1 Ta at 2.21", "height_over_the_clean_slab's_outermost_atom_A": 1.24, "most_displaced_atom_of_the_slab": "C, by 1.37 Å, with its neighbours 1 B at 1.40, 1 Ta at 2.07 Å", "adatom's_Bader_charge_e": 0.47, "adatom's_Hirshfeld_moment_muB": 0.0, "change_in_the_work_function_eV": 0.64, "atoms_around_the_adatom_A": "B 0.00 0.00 0.00; C 0.99 0.98 -0.09; Ta -1.23 -1.24 -1.36; Ta -1.10 2.04 -1.35; Ta 2.05 -1.11 -1.35; C -2.69 0.45 -1.27; C 0.45 -2.70 -1.27; Ta 2.15 2.14 -1.35; Ta 0.47 0.46 -3.63; C -1.12 -1.12 -3.49; C 0.48 3.64 -1.27; C 3.64 0.48 -1.27; C -2.71 -2.71 -1.22; C -1.11 2.04 -3.46; C 2.04 -1.11 -3.46"}}, "in_the_other_searches": {"rev-vdW-DF2": {"lowest site": {"nearest_neighbours_A": "2 C at 1.57, 2 Ta at 2.18", "size_of_the_adatom's_moment_muB": 0.0}, "saddle of the easiest hop": {"nearest_neighbours_A": "1 C at 1.58, 2 Ta at 2.21", "size_of_the_adatom's_moment_muB": 0.0}}, "RPBE": {"lowest site": {"nearest_neighbours_A": "2 C at 1.54, 2 Ta at 2.23", "size_of_the_adatom's_moment_muB": 0.0}, "saddle of the easiest hop": {"nearest_neighbours_A": "1 C at 1.59, 2 Ta at 2.22", "size_of_the_adatom's_moment_muB": 0.0}}}, "clean_surface": {"work_function_eV": {"r²SCAN+rVV10": 3.59, "rev-vdW-DF2": 3.88, "RPBE": 3.41}, "top_layer's_d_band_centre_from_the_Fermi_level_eV": {"r²SCAN+rVV10": {"Ta": 0.7}}}, "free_atom": {"moment_muB": {"r²SCAN+rVV10": 1.0, "rev-vdW-DF2": 1.0, "RPBE": 1.0}}, "run_times": ["r²SCAN+rVV10 relaxation of a clean slab (72 atoms): 499 s on 16 vCPUs (AMD EPYC).", "search for sites and paths on the learned potential PET-MAD-S v1.6.0 (73 atoms): 71 s on 8 vCPUs (Intel Xeon).", "r²SCAN+rVV10 single points that steer the search in the DFT code, 3 runs (73 atoms): 10 to 20 s each on one H100.", "search for sites and paths on the learned potential PET-MAD-S v1.6.0, corrected to the DFT points so far, 10 runs (73 atoms): 140 to 594 s each on 8 vCPUs (AMD EPYC, Intel Xeon).", "r²SCAN+rVV10 points that settle a minimum, and its search for lower states, in the DFT code, 3 runs (73 atoms): 44 to 76 s each on one H100.", "r²SCAN+rVV10 points that settle a saddle, and its search for lower states, in the DFT code (73 atoms): 61 s on one H100.", "r²SCAN+rVV10 single point of a clean slab, with the search for lower states, in the DFT code (72 atoms): 606 s on 16 vCPUs (Intel Xeon).", "r²SCAN+rVV10 states of a free atom in the DFT code (1 atoms): 117 s on 8 vCPUs (AMD EPYC).", "r²SCAN+rVV10 single points for the adatom's vibrations in the DFT code, 2 runs (73 atoms): 27 to 29 s each on one H100.", "rev-vdW-DF2 relaxation of a clean slab, 2 runs (72 atoms): 44 to 298 s each on 16 vCPUs (AMD EPYC).", "rev-vdW-DF2 single point of a clean slab, with the search for lower states, in the DFT code (72 atoms): 289 s on 16 vCPUs (AMD EPYC).", "rev-vdW-DF2 states of a free atom in the DFT code (1 atoms): 83 s on 8 vCPUs (AMD EPYC).", "rev-vdW-DF2 points that settle a minimum, and its search for lower states, in the DFT code, 3 runs (73 atoms): 38 to 57 s each on one H100.", "rev-vdW-DF2 points that settle a saddle, and its search for lower states, in the DFT code (73 atoms): 49 s on one H100.", "rev-vdW-DF2 single points that steer the search in the DFT code (73 atoms): 14 s on one H100.", "RPBE relaxation of a clean slab, 2 runs (72 atoms): 25 to 300 s each on 16 vCPUs (AMD EPYC).", "RPBE single point of a clean slab, with the search for lower states, in the DFT code (72 atoms): 260 s on 16 vCPUs (AMD EPYC).", "RPBE states of a free atom in the DFT code (1 atoms): 189 s on 8 vCPUs (Intel Xeon).", "RPBE points that settle a minimum, and its search for lower states, in the DFT code, 3 runs (73 atoms): 43 to 62 s each on one H100.", "RPBE points that settle a saddle, and its search for lower states, in the DFT code (73 atoms): 41 s on one H100.", "RPBE single points that steer the search in the DFT code, 4 runs (73 atoms): 10 to 12 s each on one H100."]}